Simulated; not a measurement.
{"formula": "BaInAlF6", "space_group": "P3m1", "property": "piezoelectric response", "method": {"name": "r²SCAN, from the Berry phases and stresses of strained cells, the Born charges and the vibrations at Γ, at 0 K", "program": "dft", "known_error": "In our tests of r²SCAN on three crystals like wurtzite, d₃₃ was 2 to 20% from the measured one, and a soft crystal's coefficients, or those whose electrons' and atoms' parts largely cancel, can be much further off."}, "notes": ["The coefficients are the independent ones of one domain, in Voigt's notation, with x along a and y in the plane of a and b. e is for a held strain, and d for a free crystal. Both change sign in the inverted crystal.", "The remaining notes are on the crystal's structure and ground state.", "The gap of a halide in r²SCAN is typically 25 to 35% too narrow, by our tests."], "caution": "Some of these results are doubtful; see the notes after them.", "values": {"largest_longitudinal_e_C_per_m2": 1.45, "largest_longitudinal_d_pC_per_N": 26.6, "largest_shear_d_pC_per_N": 51.7, "size_of_hydrostatic_d_pC_per_N": 25.9, "largest_longitudinal_g_mV_m_per_N": 136, "largest_thickness_coupling_k2_percent": 19.5, "largest_shear_thickness_coupling_k2_percent": 17.7, "largest_clamped_film_e31f_C_per_m2": 1.6, "largest_harvesting_figure_GPa": 12.0, "e_C_per_m2": {"e15": -0.08, "e22": -0.99, "e31": 0.75, "e33": 1.45}, "d_pC_per_N": {"d15": -0.2, "d22": -25.8, "d31": -0.4, "d33": 26.6}, "elastic_constants_GPa": {"C11": 90.4, "C12": 52.0, "C13": 30.2, "C33": 55.3, "C44": 19.5, "C14": -1.5}}, "structure": {"cell": {"a": 5.639, "c": 4.739}, "sites": [["Ba", "1a", 0, 0, 0], ["In", "1b", "1/3", "2/3", 0.4555], ["Al", "1c", "2/3", "1/3", 0.6624], ["F", "3d", 0.514, 0.486, 0.8815], ["F", "3d", 0.8236, 0.1764, 0.4579]], "relaxed_in": "r²SCAN", "starting_structure": "a calculated one from the Alexandria database"}, "ground_state": {"method": "r²SCAN", "program": "dft", "energy_above_hull_meV_per_atom": 50, "magnetic_order": "none"}, "notes_on_the_results": {"notes": ["The longitudinal e is largest in size along c, at +1.45 C/m². Of that, −0.19 comes from the electrons with the atoms held, and +1.64 from the atoms' shifts.", "A plate's most nearly longitudinal thickness vibration has a coupling k² of up to 19.5%, with the plate's normal along c. Along it, the static permittivity with the cell held is 17.8, and the stiffness against stretching is 55 GPa. A shear thickness vibration's k² is up to 17.7%, with the normal along a. Its motion is along (x, y, z) = (0.00, 0.94, −0.35), with an e of 0.96 C/m² in size and a stiffness at zero field of 20.2 GPa. The static permittivity along that normal is 23.7.", "In a film that its substrate holds in the plane, the transverse coefficient e₃₁,f, which is the charge on its faces for a stretch in the plane, is up to 1.60 C/m² in size, with the film's normal along (x, y, z) = (0.00, 0.97, 0.23). With that normal, e₃₁,f is +1.60 C/m² for a stretch along (x, y, z) = (1.00, 0.00, 0.00), against +0.58 for one across that. Of the +1.60, +0.12 comes from the electrons with the atoms held, and +1.48 from the atoms' shifts. The harvesting figure e₃₁,f²/ε is up to 12.0 GPa, with the normal along (x, y, z) = (0.00, 0.96, 0.28), where the film's relative permittivity is 24.2.", "In size, the largest longitudinal d is 26.6 pC/N, along c. The largest voltage coefficient g of a plate with electrodes on its faces, which is d over the free crystal's permittivity, both along its normal, is 136 mV m/N, along c. The largest shear coefficient of any cut is 51.7 pC/N in size, with the field along a, and the shear in a plane that contains the field. The hydrostatic coefficient, which is the polarisation that an equal pressure on all sides gives, is 25.9 pC/N in size. For a field along the polar axis, in whichever sense gives the larger result, the least of the three principal strain coefficients is −0.4 pC/N. That is no further from zero than its error of 0.8 pC/N, so its sign isn't settled."]}, "run_times": {"this_property": ["r²SCAN DFPT Γ-point phonons, permittivity and Born charges with their ground state (9 atoms, 80 k-points, further k-points of its own for the field's response): 22 s on 16 vCPUs (Intel Xeon).", "r²SCAN single point with Berry-phase polarisation, 5 runs (9 atoms, 150 k-points): 12 to 22 s each on 4 vCPUs (Intel Xeon), summing to 88 s.", "Together these used 12 vCPU-minutes."]}}